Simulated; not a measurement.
{"formula": "K3Pb2CeSe6", "space_group": "C2/m", "property": "electric field gradients and quadrupole couplings", "method": {"name": "r²SCAN+rVV10", "program": "dft", "known_error": "In our tests on 74 crystals, 83 quadrupole couplings of various elements lay typically 10% from the measured ones, and within 25% four times in five, though small ones can be far off."}, "notes": ["The gradients are for atoms at rest. Vzz is the tensor's principal value of largest size. A coupling is the size of eQVzz/h, for the isotope's tabulated quadrupole moment Q (Stone, IAEA, INDC(NDS)-0833, 2021). A site's number counts its element's sites in the structure's order.", "Spin–orbit coupling is left out, which can move the gradients at and beside Pb and Ce. In our tests it moved some heavy elements' by next to nothing, and Bi's in Bi₂Se₃ by over half.", "We haven't compared a gradient at Pb with measurement, so the known error doesn't cover it.", "The remaining notes are on the crystal's structure and ground state.", "r²SCAN leaves the 4f electron of trivalent Ce at the Fermi level, which can make an insulator a metal. A partly filled 4f shell has several states in r²SCAN, and a calculation can end in one that is up to 0.1 eV per atom above the lowest."], "caution": "Some of these results are doubtful; see the notes after them.", "structure": {"cell": {"a": 7.464, "b": 12.894, "c": 7.964, "beta": 108.1}, "sites": [["K", "2a", 0, 0, 0], ["K", "4g", 0, 0.327, 0], ["Pb", "4h", 0, 0.1656, 0.5], ["Ce", "2d", 0, 0.5, 0.5], ["Se", "4i", 0.2548, 0, 0.7156], ["Se", "8j", 0.2299, 0.3408, 0.7132]], "relaxed_in": "r²SCAN+rVV10", "starting_structure": "a calculated one from the Alexandria database"}, "values": {"sites": {"K1": {"Vzz_1e21_V_per_m2": -1.47, "asymmetry": 0.02, "Vzz_axis": "at 41° to its shortest bond (to Se)", "isotope": "39K", "quadrupole_coupling_size_MHz": 2.14, "highest_NQR_line_MHz": 1.07}, "K2": {"Vzz_1e21_V_per_m2": -1.28, "asymmetry": 0.09, "Vzz_axis": "at 40° to its shortest bond (to Se)", "isotope": "39K", "quadrupole_coupling_size_MHz": 1.87, "highest_NQR_line_MHz": 0.935}, "Pb": {"Vzz_1e21_V_per_m2": 0.29, "asymmetry": 0.43}, "Ce": {"Vzz_1e21_V_per_m2": null}, "Se1": {"Vzz_1e21_V_per_m2": -11.3, "asymmetry": 0.04}, "Se2": {"Vzz_1e21_V_per_m2": -10.9, "asymmetry": 0.2}}}, "ground_state": {"method": "r²SCAN+rVV10", "program": "dft", "energy_above_hull_meV_per_atom": 29, "magnetic_order": "none"}, "notes_on_the_results": {"notes": ["In 10²¹ V/m², Vzz comes out as +2.17 (asymmetry 0.09) at Ce. That isn't given as a value, since the f shell may be partly filled, and this calculation can't be relied on for which of its orbitals are filled.", "At Pb, Se1 and Se2, a coarser mesh of k-points may change the gradient by up to a quarter, or by 0.04 × 10²¹ V/m² where it is small.", "The remaining notes are on the crystal's structure and ground state.", "The ground state's Fermi level lies about 0.2 eV below a gap of about 0.7 eV, with 1 hole between them for every 12 atoms."]}, "run_times": {"this_property": ["r²SCAN+rVV10 single point with electric field gradients, 2 runs (12 atoms): 50 s (256 k-points) and 76 s (567 k-points) on 16 vCPUs (Intel Xeon)."]}}